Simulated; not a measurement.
{"formula": "Ca6AuIn5", "space_group": "Cmmm", "property": "relaxed structure and formation energy", "method": {"name": "r²SCAN", "program": "dft", "known_error": "On alloys and other crystals with few anions or none in our tests, it missed measured formation enthalpies by 0.05 eV per atom and volumes by 1.5% on average. Its competing phases and elements may have used any of our builds. Put on one zero, their energies agreed within 0.13 meV per atom in nine of ten, but about one magnetic run in fifty ended in another state."}, "notes": ["A learned potential took the relaxation's first steps, and DFT finished it. No distortion of lower symmetry was looked for, except any that an order of spins or orbitals brings, so the crystal may be unstable against one.", "The values with spin–orbit coupling rest on a further run, with no atom moved. All the others leave it out.", "The hull is built from a list of measured and predicted phases of these elements, in the same method. Most of those were relaxed by a learned potential and then loosely by DFT, which in a few left the potential's cell as it was.", "In our tests the cohesive energies of 22 transition metals missed by 0.4 eV per atom on average, and a compound carries its elements' errors in proportion.", "The states at the Fermi level are averaged over about 0.1 eV.", "A label such as Ca1 counts that element's sites, in the structure's order.", "The formation energy is relative to fcc Ca, fcc Au and tetragonal In.", "Our list of phases has no other structure of this formula, so none was compared."], "values": {"formation_energy_eV_per_atom": -0.606, "energy_above_hull_meV_per_atom": 24, "cohesive_energy_eV_per_atom": 2.93, "band_gap_eV": 0.0, "states_at_fermi_level_per_eV_per_atom": 0.48, "unenhanced_sommerfeld_coefficient_mJ_per_K2_per_mol_of_atoms": 1.12, "density_g_per_cm3": 5.1, "volume_Å3_per_atom": 27.47, "magnetic_order": "none", "formation_energy_with_spin_orbit_eV_per_atom": -0.609, "band_gap_with_spin_orbit_eV": 0.0, "states_at_fermi_level_with_spin_orbit_per_eV_per_atom": 0.48, "dimensions_of_bonding": 3, "is_polar": false, "nearest_neighbours_Å": {"Ca–Au": 3.18, "Ca–In": 3.22}, "neighbours": {"Ca1": "2 Au at 3.23 Å, 6 In (2 at 3.34, 2 at 3.36 and 2 at 3.41 Å) and 5 Ca (1 at 3.63 and 4 at 3.70 Å)", "Ca2": "1 Au at 3.18 Å, 7 In at 3.22 to 3.36 Å and 3 Ca (2 at 3.70 and 1 at 3.76 Å)", "Au": "8 Ca (4 at 3.18 and 4 at 3.23 Å) [cube]", "In1": "8 Ca (4 at 3.22 and 4 at 3.34 Å)", "In2": "8 Ca (2 at 3.26, 4 at 3.28 and 2 at 3.36 Å) and 2 In at 3.59 Å", "In3": "8 Ca (4 at 3.31, 2 at 3.36 and 2 at 3.41 Å) and 2 In at 3.69 Å"}, "shortest_distances_of_other_pairs_Å": {"Au–In": 3.83}, "lowest_mixture_of_other_formulas": [{"formula": "CaIn", "space_group": "I4/mmm", "share_of_atoms": 0.833, "formation_energy_eV_per_atom": -0.586, "structure_is_from": "the Materials Project"}, {"formula": "CaAu", "space_group": "P2_1/m", "share_of_atoms": 0.167, "formation_energy_eV_per_atom": -0.853, "structure_is_by_analogy": true}], "energy_above_that_mixture_meV_per_atom": 24}, "structure": {"cell": {"a": 5.346, "b": 16.119, "c": 7.65}, "sites": [["Ca", "4k", 0, 0, 0.2374], ["Ca", "8n", 0, 0.3411, 0.2459], ["Au", "2b", 0.5, 0, 0], ["In", "2c", 0.5, 0, 0.5], ["In", "4i", 0, 0.1756, 0], ["In", "4j", 0, 0.1711, 0.5]], "relaxed_in": "r²SCAN", "before_relaxation": {"source": "a calculated one from the Alexandria database", "space_group": "Cmmm", "cell": {"a": 5.381, "b": 16.253, "c": 7.655}, "sites": [["Ca", "4k", 0, 0, 0.2382], ["Ca", "8n", 0, 0.3406, 0.2461], ["Au", "2b", 0.5, 0, 0], ["In", "2c", 0.5, 0, 0.5], ["In", "4i", 0, 0.1755, 0], ["In", "4j", 0, 0.1708, 0.5]]}}, "notes_on_the_results": {"notes": ["The relaxed crystal is itself among the listed phases, one from Alexandria.", "No lower state came from starting with parallel or opposed spins."]}, "run_times": {"relaxation_and_ground_state": ["The learned potential PET-MAD, first guess at the structure, which DFT may not use (12 atoms): 11 s on 4 vCPUs (AMD EPYC).", "r²SCAN single point, 7 runs (12 atoms): from 15 s (120 k-points, light settings) to 52 s (120 k-points, spin-polarised, light settings) on 4 vCPUs (AMD EPYC), summing to 3.3 min.", "r²SCAN single point, 4 runs: from 11 s (12 atoms, 270 k-points) to 26 s (24 atoms, 60 k-points, spin-polarised, light settings) on 16 vCPUs (AMD EPYC), summing to 87 s.", "r²SCAN relaxation (12 atoms, 144 k-points, 5 steps): 14 s on 16 vCPUs (AMD EPYC).", "r²SCAN single point with band energies (12 atoms, 144 k-points, bands at 116 k-points): 20 s on 16 vCPUs (AMD EPYC).", "r²SCAN single point with density of states (12 atoms, 72 k-points, 576-point k-mesh for the density of states): 17 s on 16 vCPUs (AMD EPYC).", "r²SCAN+SOC single point with density of states (12 atoms, 72 k-points, 576-point k-mesh for the density of states): 55 s on 16 vCPUs (AMD EPYC).", "Together these used 65 vCPU-minutes."]}}